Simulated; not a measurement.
{"formula": "Na3Fe2S4", "space_group": "Pnma", "property": "magnetic ground state among collinear orders", "method": {"name": "r²SCAN", "program": "dft", "known_error": "On insulators without a U in our tests, it told rightly whether a magnet has a net moment or is an antiferromagnet in 124 of 135, missed measured ordered moments by 0.4 μB on average, and gave an order to 9 of 22 that really have none. Its competing phases and elements may have used any of our builds. Put on one zero, their energies agreed within 0.13 meV per atom in nine of ten, but about one magnetic run in fifty ended in another state."}, "notes": ["The moments are spins alone, and a site's is that within a sphere whose radius is about 0.4 of its atom's shortest bond.", "A label such as S3 counts that element's sites, in the structure's order.", "A real form can lie above another if it is made at high pressure or temperature. DFT can also misrank two forms, as r²SCAN puts rutile above anatase, and hcp Co above bcc."], "caution": "Some of these results are doubtful; see the notes after them.", "values": {"magnetic_order": "antiferromagnetic", "kind_of_order_is_decided_in_this_method": true, "net_moment_μB_per_formula_unit": 0.0, "site_moments_μB": {"Fe": [3.36, -3.36], "S3": [0.18, -0.18]}, "list_of_orders": [{"order": "spins opposed in none of the Fe–Fe pairs at 2.57 Å, all at 2.92 Å and none at 5.77 Å", "energy_meV_per_magnetic_atom": -181}, {"order": "spins opposed in none of the Fe–Fe pairs at 2.57 Å, all at 2.92 Å and half at 5.77 Å", "energy_meV_per_magnetic_atom": -180}, {"order": "spins opposed in none of the Fe–Fe pairs at 2.57 Å, all at 2.92 Å and all at 5.77 Å", "energy_meV_per_magnetic_atom": -179}, {"order": "spins opposed in half of the Fe–Fe pairs at 2.57 Å, half at 2.92 Å and half at 5.77 Å", "energy_meV_per_magnetic_atom": -155}, {"order": "the ground state's order (spins opposed in all of the Fe–Fe pairs at 2.57 Å, none at 2.92 Å and none at 5.77 Å)", "energy_meV_per_magnetic_atom": -134}, {"order": "parallel spins", "energy_meV_per_magnetic_atom": 0}]}, "structure": {"cell": {"a": 6.623, "b": 10.546, "c": 10.68}, "sites": [["Na", "4c", 0.0793, 0.25, 0.2343], ["Na", "8d", 0.0334, 0.086, 0.853], ["Fe", "8d", 0.0442, 0.1202, 0.5306], ["S", "4c", 0.2985, 0.25, 0.463], ["S", "4c", 0.3677, 0.25, 0.8398], ["S", "8d", 0.1671, 0.555, 0.6306]], "relaxed_in": "r²SCAN", "starting_structure": "a measured one from the Crystallography Open Database"}, "ground_state": {"method": "r²SCAN", "program": "dft", "energy_above_hull_meV_per_atom": 8}, "notes_on_the_results": {"notes": ["By their coarse meshes of k-points, the list's energies can be several meV off.", "The crystal lies 8 meV per atom above another structure of this formula, one from our own calculations in space group C2/c.", "Spins are parallel out to 2.68 Å, and opposed in all of the Fe–Fe pairs at 2.74 Å. The spins form (010) layers 2.5 to 2.7 Å apart, two up and two down.", "This is the lowest state found from 34 collinear starts. The list's distances and energies, per Fe, are from rougher runs with fewer k-points, on the structure relaxed from parallel spins. With the two compared states relaxed and with the full k-points, this state lies 223 meV per Fe below parallel spins. The order that is lowest in the list was relaxed too, and ended clearly higher. The list leaves out further states, from −140 up.", "Without a U, the gap in r²SCAN of a compound with moments on an open d shell can be several times too narrow."]}}